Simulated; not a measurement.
{"formula": "Nb6Mo5Si", "space_group": "Immm", "property": "Bader charges", "method": {"name": "r²SCAN, with Bader's analysis of the density", "program": "our DFT code", "known_error": "In our tests on over 100 crystals, our DFT code's and VASP's mean charges of an element differed by 0.01 e in the median, and by about 0.3 e at most, in perchlorates, where our DFT code's match a calculation with all the electrons."}, "notes": ["Sites are numbered by element in the order of the structure's list, and are given only where an element's atoms differ by 0.05 e or more.", "A Bader charge is not an oxidation state: in a salt it's usually smaller, and in an alloy it also counts how the atoms share the space.", "Our own script averages the atoms' charges, and gives any maximum of the density on a bond between two like atoms of a non-metal or metalloid to those atoms.", "Electrons between the atoms, as in an electride, count as an atom's unless the density has a maximum there."], "values": {"mean_charges_e": {"Nb": 0.65, "Mo": -0.56, "Si": -1.08}, "charges_of_unlike_sites_e": {"Mo1": -0.6, "Mo2": -0.54, "Mo3": -0.56}, "mean_basin_volumes_Å3": {"Nb": 14.9, "Mo": 18.1, "Si": 18.4}}, "structure": {"cell": {"a": 4.527, "b": 6.446, "c": 13.6}, "sites": [["Nb", "4g", 0, 0.2435, 0], ["Nb", "8l", 0, 0.2517, 0.3324], ["Mo", "2b", 0, 0.5, 0.5], ["Mo", "4i", 0, 0, 0.1686], ["Mo", "4j", 0.5, 0, 0.34], ["Si", "2c", 0.5, 0.5, 0]], "relaxed_in": "r²SCAN", "starting_structure": "a calculated one from the Alexandria database"}, "ground_state": {"method": "r²SCAN", "program": "our DFT code", "energy_above_hull_meV_per_atom": 87, "magnetic_order": "none"}, "run_times": {"this_property": ["Our DFT code, r²SCAN single point with Bader charges (12 atoms, 480 k-points): 13 s on 16 vCPUs (AMD EPYC)."]}}